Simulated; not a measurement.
{"formula": "SrYAgS3", "space_group": "Pnma", "property": "relaxed structure and formation energy", "method": {"name": "r²SCAN", "program": "dft", "known_error": "On compounds other than oxides and halides in our tests, it missed measured formation enthalpies by 0.06 eV per atom and volumes by 1.6% on average. Its competing phases and elements may have used any of our builds. Put on one zero, their energies agreed within 0.13 meV per atom in nine of ten, but about one magnetic run in fifty ended in another state."}, "notes": ["A learned potential took the relaxation's first steps, and DFT finished it. No distortion of lower symmetry was looked for, except any that an order of spins or orbitals brings, so the crystal may be unstable against one.", "The hull is built from a list of measured and predicted phases of these elements, in the same method. Most of those were relaxed by a learned potential and then loosely by DFT, which in a few left the potential's cell as it was.", "In our tests the cohesive energies of 22 transition metals missed by 0.4 eV per atom on average, and a compound carries its elements' errors in proportion.", "A label such as S1 counts that element's sites, in the structure's order.", "r²SCAN puts Cu's and Ag's filled d levels too high, so such a compound's gap is typically 0.6 to 1.1 eV too narrow, and can close."], "values": {"formation_energy_eV_per_atom": -1.855, "energy_above_hull_meV_per_atom": 25, "cohesive_energy_eV_per_atom": 4.8, "band_gap_eV": 1.82, "gap_is_direct": true, "least_direct_gap_eV": 1.82, "density_g_per_cm3": 4.48, "volume_Å3_per_atom": 23.51, "magnetic_order": "none", "dimensions_of_bonding": 3, "is_polar": false, "nearest_neighbours_Å": {"Ag–S": 2.52, "Y–S": 2.72, "Sr–S": 3.0}, "neighbours": {"Ag": "4 S (1 at 2.52, 2 at 2.59 and 1 at 2.74 Å), 2 Ag at 2.79 Å and 2 Y at 3.22 Å [AgS₄ tetrahedron, angles 98 to 117°]", "Sr": "7 S at 3.00 to 3.45 Å and 1 Ag at 3.42 Å [1 more S at 4.04 Å]", "Y": "6 S (1 at 2.72, 2 at 2.77 and 3 at 2.78 Å) and 2 Ag at 3.22 Å [YS₆ octahedron, angles 84 to 99°]", "S1": "3 Ag (2 at 2.59 and 1 at 2.74 Å), 1 Y at 2.78 Å and 2 Sr at 3.08 Å", "S2": "1 Ag at 2.52 Å, 2 Y at 2.77 Å and 3 Sr (2 at 3.21 and 1 at 3.45 Å)", "S3": "3 Y (1 at 2.72 and 2 at 2.78 Å) and 2 Sr at 3.00 Å"}, "lowest_mixture_of_other_formulas": [{"formula": "SrY2S4", "space_group": "Pnma", "share_of_atoms": 0.467, "formation_energy_eV_per_atom": -2.462, "structure_is_from": "the Materials Project"}, {"formula": "Sr2YAg5S6", "space_group": "C2/m", "share_of_atoms": 0.467, "formation_energy_eV_per_atom": -1.215, "structure_is_by_analogy": true}, {"formula": "SrS", "space_group": "Fm-3m", "share_of_atoms": 0.067, "formation_energy_eV_per_atom": -2.464, "structure_is_from": "the Materials Project"}], "energy_above_that_mixture_meV_per_atom": 25}, "structure": {"cell": {"a": 13.391, "b": 4.031, "c": 10.454}, "sites": [["Ag", "4c", 0.0021, 0.25, 0.092], ["Sr", "4c", 0.2684, 0.25, 0.5406], ["Y", "4c", 0.4843, 0.25, 0.8312], ["S", "4c", 0.1162, 0.25, 0.8743], ["S", "4c", 0.1434, 0.25, 0.2517], ["S", "4c", 0.3967, 0.25, 0.0663]], "relaxed_in": "r²SCAN", "before_relaxation": {"source": "a calculated one from the Open Quantum Materials Database", "space_group": "Pnma", "cell": {"a": 13.407, "b": 4.032, "c": 10.5}, "sites": [["Ag", "4c", 0.0039, 0.25, 0.094], ["Sr", "4c", 0.2688, 0.25, 0.5404], ["Y", "4c", 0.4836, 0.25, 0.8318], ["S", "4c", 0.1165, 0.25, 0.8733], ["S", "4c", 0.1456, 0.25, 0.2529], ["S", "4c", 0.3962, 0.25, 0.0667]]}}, "notes_on_the_results": {"notes": ["Through its 4 S, Ag shares edges with 2 Ag, 3 Sr and 2 Y, and corners with 2 Ag (Ag–S–Ag 102°), 3 Sr and 1 Y. Through its 7 S, Sr shares faces with 2 Sr, edges with 3 Ag and 4 Y, and corners with 3 Ag, 4 Sr and 6 Y. Through its 6 S, Y shares edges with 2 Ag, 4 Sr and 4 Y, and corners with 1 Ag and 6 Sr.", "The formation energy is relative to fcc Ag, fcc Sr (ferromagnetic in r²SCAN, unlike the real metal; the moments lower that metal by about 8 meV per Sr atom), hcp Y (ferromagnetic in r²SCAN, unlike the real metal; the moments lower that metal by about 40 meV per Y atom) and orthorhombic S₈.", "Another structure of this formula, one from OQMD in space group C2/m, lies 21 meV per atom below the crystal. That structure has a formation energy of −1.876 eV per atom and 23.3 Å³ per atom, and is listed with 12 atoms in its primitive cell. On its own mesh of k-points, that structure's gap is 1.2 eV in r²SCAN.", "No moments survive from a start with parallel spins.", "The band gap is direct, at Γ."]}, "run_times": {"relaxation_and_ground_state": ["The learned potential PET-MAD, first guess at the structure, which DFT may not use (24 atoms): 16 s on 4 vCPUs (AMD EPYC).", "r²SCAN single point (24 atoms, 20 k-points, spin-polarised): 29 s on 4 vCPUs (Intel Xeon).", "r²SCAN single point (24 atoms, 72 k-points): 12 s on 16 vCPUs (AMD EPYC).", "r²SCAN relaxation (24 atoms, 20 k-points, 5 steps): 35 s on 16 vCPUs (Intel Xeon).", "r²SCAN single point with band energies (24 atoms, 20 k-points, bands at 42 k-points): 17 s on 16 vCPUs (AMD EPYC).", "r²SCAN single point with band energies (24 atoms, 20 k-points, bands at 4 k-points): 17 s on 4 vCPUs (Intel Xeon).", "Together these used 21 vCPU-minutes."]}}